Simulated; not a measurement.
{"formula": "Cu2AgAu", "space_group": "Cm", "property": "Mössbauer parameters", "of": {"nucleus": "197Au"}, "method": {"name": "r²SCAN", "program": "dft", "known_error": "Those of linear gold(I) were 11 to 38% too small, and those of square-planar gold(III) up to 1.9 mm/s off, most of all where the measured one is near zero."}, "notes": ["Spin–orbit coupling is left out, which can move the gradients at and beside Au. In our tests it moved some heavy elements' by next to nothing, and Bi's in Bi₂Se₃ by over half."], "structure": {"cell": {"a": 9.453, "b": 2.812, "c": 4.559, "beta": 107.63}, "sites": [["Cu", "2a", 0, 0, 0], ["Cu", "2a", 0.2821, 0, 0.7096], ["Ag", "2a", 0.5277, 0, 0.5191], ["Au", "2a", 0.7517, 0, 0.1878]], "relaxed_in": "r²SCAN", "starting_structure": "a calculated one from the Alexandria database"}, "values": {"sites": {"Au": {"isomer_shift_mm_per_s": null, "quadrupole_splitting_mm_per_s": 0.75, "Vzz_1e21_V_per_m2": 6.66, "asymmetry": 0.61, "Vzz_axis": "at 39° to its shortest bond (to Cu)"}}}, "ground_state": {"method": "r²SCAN", "program": "dft", "energy_above_hull_meV_per_atom": 67, "magnetic_order": "none"}, "notes_on_the_results": {"notes": ["The parameters are for atoms at rest. Velocities are for the γ ray of 77.3 keV. The splitting has the sign of eQVzz, for the ground level's tabulated quadrupole moment Q of +547 mb (Stone, IAEA, INDC(NDS)-0833, 2021).", "At Au the isomer shift comes out as +1.55 mm/s.", "By Löwdin's projections in the DFT code, Au's d orbitals hold 9.76 electrons, and dxy + dx²−y² − (dxz + dyz)/2 − dz² is −0.02, with z along the axis of Vzz. These counts move charge from anions to cations, so they compare only between sites with like neighbours, and to about 0.03 electron. A positive imbalance makes Vzz more positive, but uneven p orbitals, which aren't counted, often outweigh it.", "The isomer shift is against a source in Pt, from the density at the nucleus by a straight line that is fitted to the measured shifts of 12 sites. It misses those by nearly a fifth of their range, so the shift isn't given as a value."]}, "run_times": {"this_property": ["r²SCAN single point with electric field gradients (4 atoms, 19,200 k-points): 89 s on 16 vCPUs (Intel Xeon).", "r²SCAN single point with electric field gradients on a coarser k-mesh as a check (4 atoms, 7,290 k-points): 4.4 min on 4 vCPUs (Intel Xeon).", "r²SCAN single point (4 atoms, 3,888 k-points): 30 s on 16 vCPUs (AMD EPYC).", "Together these used 49 vCPU-minutes."]}}